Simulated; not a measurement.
{"material": "amorphous SiO₂", "defect": "Eu in place of Si", "method": "These results are calculated by density functional theory, in the hybrid HSE06 unless a key names another functional. The film is modelled by 6 periodic cells, with no surface, which were chosen from 12 for a low energy, a wide gap and few dangling bonds. First the learned potential PET-MAD-S 1.6 quenched them from the melt at about 80 K/ps, with springs to keep hot anions from pairing. r²SCAN then aged each by keeping whichever of over 100 local disturbances lowered it, and r²SCAN+rVV10 relaxed it to zero stress. Plain r²SCAN then relaxed its atoms once more. Each site is a random Si atom of a cell. The film only relaxes about the defect, and isn't melted or annealed with it, so an impurity that was there during growth may be bonded otherwise. Our plane-wave PAW DFT code relaxed each charge at fixed volume and spin, first in r²SCAN (500 eV) from distorted starts and from the neighbouring charges' structures, and then in HSE06 (450 eV) from the best of those, at the k-point (¼, ¼, ¼), with Γ too for the band edges. Spin–orbit coupling and zero-point motion are left out. Charged cells have Kumagai and Oba's correction, and vertical levels that of Gake et al., both in our own code, with the film's dielectric constants from perturbation theory in r²SCAN, at Γ in one to three of its cells.", "known_error": "In our tests, mostly on vacancies, H and main-group guests in oxides and nitrides, a site's thermodynamic level in HSE06 moved by 0.05 eV in VASP at the same structures (root mean square), by 0.2 in a cell four times as large, and by 0.2 with 60% more starts, which moved a mean of six sites by 0.1. Most hardly moved, and a few by 1 eV or more. Those starts moved HSE06's vertical levels by 0.4 eV, and formation energies in both HSE06 and r²SCAN by 0.2, apart from two sites in Si₃N₄. Where we compared them, HSE06's gaps of such cells lay from about 1.5 eV under measured ones (SiO₂ and AlN) to about 1 over (Nb₂O₅), so whether a level near an edge is in a real film's gap isn't settled.", "check_against_measurements": "In HSE06, eleven vertical levels in amorphous oxides were 0.9 eV from measured absorption, photoemission and detrapping energies (root mean square), which misses our bar of 0.6, though an absorption also has the attraction that these leave out. The error in a change was 1.2 eV, against 2.1 for predicting none. HSE06's thermodynamic levels in two silicate glasses failed against redox potentials in melts: under 80% of pairs were in order, and changes were worse than predicting none. A melt compensates each charge and these cells don't, and the errors follow the defect's charge, by about 1 eV for each unit.", "warnings": ["Where a relaxed state has an unpaired hole on the film's anions, its spin was only tried parallel to the 4f shell's.", "Some of these results are doubtful; see the notes after them."], "definitions": "A level is the Fermi level at which two relaxed charges are equal in energy, whatever barrier lies between them. A vertical level keeps the atoms of its first charge, and has no attraction between electron and hole. Each method's edges are its own highest filled and lowest empty levels of the same cell with nothing added. They can be tail states, and they and the film's own traps can lie on the miscoordinated atoms that a fast quench leaves. U is the level at which a charge gains an electron less that at which it loses one. It is given only at sites where every carrier is on or beside the defect, and the spin on the Eu changes in both steps with no bond between anions made or broken, so its mean needn't be the difference of the mean levels. A carrier counts as spread if under about half of it lies in a sphere of 15 atoms' volume. So small a cell can't hold a shallow, hydrogen-like state. A state with no unpaired electron is spin-restricted. Each method has its own state of each charge, which is the lowest that it found, except that one with a spread carrier has to be 0.7 eV lower to count, and one with a carrier trapped elsewhere 0.5 eV. Charges that weren't tried can be lower, as the film itself can trap further carriers. A bond is any contact within 0.45 Å of the covalent radii's sum that no third atom bridges at over 80°. Formation energies have the Fermi level at the method's own valence edge, and exchange atoms with distorted bcc Eu and Si. They leave out what the glass itself gained, where undoing the defect shows a gain. If the Eu held all the change, its formal valence would be the charge plus 4. An atom's spin or share is that in its Voronoi cell.", "charges_tried": ["0", "−1", "−2"], "site": "3 of 6", "place_angstrom": [6.44, 3.27, 5.12], "bonds_of_the_Si_that_was_there_in_r2scan": "O at 1.61, O at 1.61, O at 1.61, O at 1.62 Å", "the_host_cells_atoms_by_number_of_bonds_in_r2scan": {"O": {"2": 72}, "Si": {"4": 36}}, "structure_before_relaxing_made_from_the_r2scan_host": {"lattice_angstrom": [[11.573, 0.278, -0.173], [0.278, 11.647, -0.398], [-0.173, -0.398, 12.012]], "positions_angstrom": {"O1": [11.55, 1.8, 0.83], "O2": [6.22, 11.76, 7.34], "O3": [9.06, 4.94, 7.55], "O4": [9.46, 1.67, 4.5], "O5": [2.82, 9.29, 10.07], "O6": [7.83, 0.16, 9.58], "O7": [5.97, 9.45, 3.18], "O8": [5.04, 8.09, 9.3], "O9": [9.36, 8.62, 0.98], "O10": [10.92, 0.62, 6.37], "O11": [7.13, 5.08, 9.16], "O12": [0.29, 8.32, 0.13], "O13": [6.18, 2.17, 6.28], "O14": [11.46, 4.52, 8.47], "O15": [6.84, 6.25, 6.73], "O16": [9.42, 6.23, 2.07], "O17": [9.95, 2.42, 8.13], "O18": [7.97, 3.73, 5.26], "O19": [4.25, 6.67, 6.3], "O20": [4.4, 7.66, 2.12], "O21": [3.64, 11.32, 11.55], "O22": [7.16, 9.54, 8.37], "O23": [1.06, 10.72, 11.32], "O24": [9.03, 8.34, 3.58], "O25": [0.81, 1.28, 8.5], "O26": [10.84, 4.31, 1.14], "O27": [2.21, 3.88, 9.85], "O28": [11.27, 8.5, 5.04], "O29": [9.69, 3.98, 3.41], "O30": [7.28, 8.12, 10.61], "O31": [9.84, 0.25, 11.17], "O32": [7.1, 7.46, 2.0], "O33": [9.38, 9.54, 9.69], "O34": [6.67, 11.41, 4.75], "O35": [1.03, 6.26, 1.43], "O36": [5.77, 2.05, 1.22], "O37": [2.91, 9.65, 0.79], "O38": [0.55, 5.64, 10.83], "O39": [10.62, 11.47, 8.32], "O40": [3.7, 2.53, 2.79], "O41": [3.81, 9.52, 7.5], "O42": [4.88, 0.26, 3.14], "O43": [10.87, 10.9, 0.81], "O44": [11.3, 9.16, 2.58], "O45": [2.97, 0.24, 9.46], "O46": [2.83, 4.79, 7.46], "O47": [3.2, 2.32, 7.94], "O48": [2.83, 7.27, -0.07], "O49": [8.33, 0.5, 6.56], "O50": [5.54, 6.06, 10.92], "O51": [5.14, 8.74, -0.09], "O52": [2.07, 9.24, 5.57], "O53": [10.55, 3.68, 5.95], "O54": [6.18, 2.53, 3.71], "O55": [4.28, 10.4, 4.9], "O56": [2.76, 7.27, 8.41], "O57": [4.34, 1.89, 10.96], "O58": [8.51, 7.28, 8.47], "O59": [1.81, 7.33, 3.75], "O60": [1.57, 6.69, 6.22], "O61": [5.64, 11.17, 9.85], "O62": [9.91, 10.68, 4.3], "O63": [0.06, 3.0, 11.02], "O64": [4.72, 4.18, 9.17], "O65": [2.75, 4.99, 2.92], "O66": [5.87, 7.0, 4.3], "O67": [11.7, 5.56, 3.37], "O68": [1.82, 3.33, 1.11], "O69": [5.49, 4.56, 5.28], "O70": [2.43, 0.01, 6.89], "O71": [6.23, 3.59, 11.29], "O72": [4.28, 4.17, 0.85], "Si73": [10.28, 3.91, 7.55], "Si74": [9.55, 11.15, 9.48], "Si75": [2.54, 10.13, 11.44], "Si76": [1.23, 6.99, 0.02], "Si77": [10.85, 9.31, 1.02], "Si78": [2.36, 0.97, 8.18], "Si79": [3.82, 8.29, 0.74], "Si80": [5.73, 7.65, 10.69], "Si81": [1.28, 7.89, 5.18], "Si82": [9.57, 0.42, 5.51], "Si83": [10.37, 9.19, 3.91], "Si84": [8.11, 8.6, 9.3], "Si85": [7.85, 5.89, 7.96], "Si86": [3.59, 8.6, 8.82], "Si87": [5.63, 6.13, 5.65], "Si88": [6.75, 11.07, 8.69], "Si89": [8.7, 7.67, 2.13], "Si90": [5.91, 4.7, 10.13], "Si91": [0.65, 4.19, 10.08], "Si92": [2.87, 6.34, 7.09], "Si93": [5.47, 10.8, 3.89], "Si94": [10.89, 1.11, 7.92], "Si95": [5.82, 7.87, 2.92], "Si96": [3.24, 10.19, 6.12], "Si97": [6.72, 0.65, 6.44], "Si98": [4.03, 0.35, 10.66], "Si99": [0.32, 3.05, 0.6], "Si100": [9.45, 3.27, 4.8], "Si101": [10.43, 5.05, 2.49], "Si102": [5.29, 3.13, 0.09], "Si103": [1.47, 5.98, 2.95], "Si104": [3.26, 3.78, 8.63], "Si105": [3.12, 3.77, 1.92], "Si106": [5.14, 1.8, 2.71], "Si107": [11.2, 0.36, 0.21], "Eu108": [6.44, 3.27, 5.12]}}, "gap_in_hse06_ev": 7.48, "gap_in_r2scan_ev": 6.37, "levels": [{"charges": "0/−1", "above_valence_edge_in_hse06_ev": 2.28, "below_conduction_edge_in_hse06_ev": 5.19, "above_valence_edge_in_r2scan_ev": 1.58, "notes_on_hse06": ["Here the spin changes on the atoms beside the Eu, and hardly on the Eu itself."]}, {"charges": "−1/−2", "above_valence_edge_in_hse06_ev": 7.24, "below_conduction_edge_in_hse06_ev": 0.24, "above_valence_edge_in_r2scan_ev": 6.03}], "vertical_levels": [{"from_charge": "0", "to_charge": "−1", "above_valence_edge_in_hse06_ev": 4.66, "below_conduction_edge_in_hse06_ev": 2.82}, {"from_charge": "−1", "to_charge": "0", "above_valence_edge_in_hse06_ev": 1.01, "below_conduction_edge_in_hse06_ev": 6.46}, {"from_charge": "−1", "to_charge": "−2", "above_valence_edge_in_hse06_ev": 8.26, "below_conduction_edge_in_hse06_ev": -0.78, "notes_on_hse06": ["Here it lies within the conduction band."]}, {"from_charge": "−2", "to_charge": "−1", "above_valence_edge_in_hse06_ev": 6.01, "below_conduction_edge_in_hse06_ev": 1.47}], "states_in_hse06": [{"charge": "0", "unpaired_electrons": 7, "carriers": "on or beside the defect", "lowest_of_the_charges_tried_at_fermi_levels": "below 2.28 eV", "formation_energy_in_r2scan_ev": 4.62, "bonds_of_the_added_Eu": "O at 2.07, O at 2.13, O at 2.25, O at 2.30, O at 2.65, O at 2.85 Å", "atoms_with_most_spin": [{"atom": "Eu108", "spin": 6.0}, {"atom": "O18", "spin": 0.65, "from_the_added_atom_angstrom": 2.3, "bonds": "Si at 1.64, Eu at 2.30 Å"}, {"atom": "O13", "spin": 0.31, "from_the_added_atom_angstrom": 2.2, "bonds": "Si at 1.60, Eu at 2.25 Å"}], "other_minima": [{"uncorrected_energy_over_this_in_hse06_ev": 0.31, "unpaired_electrons": 7}], "unpaired_electrons_tried_in_either_method": [7], "starts": {"HSE06": 4, "r²SCAN": 9}, "largest_force_ev_per_angstrom": 0.01, "relaxed_positions_of_atoms_that_moved_over_0.15_angstrom": {"O5": [2.72, 9.41, 10.01], "O7": [6.34, 9.78, 3.29], "O8": [4.98, 8.31, 9.31], "O13": [6.88, 2.23, 6.81], "O14": [11.4, 4.47, 8.62], "O18": [7.87, 3.64, 5.44], "O19": [4.32, 6.95, 6.51], "O20": [4.48, 8.15, 2.3], "O21": [3.52, 11.49, 11.38], "O26": [10.78, 4.22, 1.3], "O29": [9.57, 4.06, 3.61], "O32": [7.09, 7.59, 2.1], "O34": [6.29, 12.07, 4.78], "O36": [5.58, 1.95, 0.87], "O37": [2.94, 9.84, 0.74], "O38": [0.76, 5.64, 10.83], "O40": [3.94, 2.64, 2.89], "O41": [3.67, 9.57, 7.42], "O42": [4.79, 0.24, 2.94], "O44": [11.38, 9.02, 2.5], "O45": [3.08, 0.26, 9.21], "O47": [3.19, 2.4, 7.71], "O48": [2.89, 7.36, 0.19], "O49": [8.32, -0.02, 6.38], "O50": [5.34, 6.14, 10.75], "O52": [2.08, 9.33, 5.36], "O54": [6.47, 2.32, 3.28], "O57": [4.25, 2.01, 10.68], "O60": [1.65, 6.82, 6.22], "O62": [10.15, 10.72, 4.07], "O63": [0.17, 3.05, 11.2], "O64": [4.72, 4.19, 9.02], "O66": [5.93, 7.55, 4.52], "O68": [1.76, 3.12, 1.39], "O69": [5.27, 5.08, 4.97], "O70": [2.47, 0.09, 6.68], "O71": [6.08, 3.71, 11.23], "O72": [4.1, 4.11, 0.75], "Si75": [2.48, 10.26, 11.37], "Si78": [2.38, 1.02, 7.99], "Si79": [3.86, 8.5, 0.84], "Si87": [5.63, 6.45, 5.67], "Si93": [5.48, 11.02, 3.85], "Si95": [5.94, 8.23, 3.06], "Si97": [6.87, 0.65, 6.55], "Si98": [4.02, 0.43, 10.49], "Si99": [0.29, 3.0, 0.76], "Si100": [9.39, 3.23, 4.95], "Si102": [5.13, 3.17, -0.09], "Si106": [5.27, 1.73, 2.45], "Eu108": [5.67, 3.05, 5.11]}}, {"charge": "−1", "unpaired_electrons": 6, "carriers": "on or beside the defect", "lowest_of_the_charges_tried_at_fermi_levels": "above 2.28 eV and below 7.24 eV", "formation_energy_in_r2scan_ev": 6.19, "correction_included_in_hse06_ev": 0.22, "bonds_of_the_added_Eu": "O at 2.12, O at 2.13, O at 2.14, O at 2.18, O at 3.02 Å", "atoms_with_most_spin": [{"atom": "Eu108", "spin": 6.0}], "unpaired_electrons_tried_in_either_method": [6], "starts": {"HSE06": 1, "r²SCAN": 15}, "largest_force_ev_per_angstrom": 0.044, "relaxed_positions_of_atoms_that_moved_over_0.15_angstrom": {"O1": [11.32, 1.8, 0.86], "O2": [6.13, 11.53, 7.3], "O4": [9.19, 1.76, 4.83], "O7": [6.3, 9.68, 3.3], "O8": [4.94, 8.2, 9.34], "O9": [9.46, 8.34, 1.03], "O13": [6.78, 2.19, 6.87], "O14": [11.4, 4.51, 8.61], "O16": [9.31, 6.01, 2.38], "O18": [8.36, 4.27, 4.99], "O19": [4.24, 6.97, 6.53], "O20": [4.5, 8.03, 2.27], "O21": [3.49, 11.5, 11.42], "O29": [10.27, 3.59, 3.42], "O32": [7.13, 7.49, 2.17], "O34": [6.4, 11.97, 4.75], "O36": [5.52, 1.86, 0.87], "O37": [2.97, 9.82, 0.79], "O38": [0.72, 5.64, 10.87], "O40": [3.84, 2.55, 2.81], "O42": [4.78, 0.17, 2.97], "O43": [10.7, 10.8, 0.75], "O45": [3.0, 0.24, 9.27], "O47": [3.15, 2.4, 7.79], "O48": [2.91, 7.38, 0.1], "O49": [8.27, -0.03, 6.53], "O50": [5.41, 6.09, 10.84], "O53": [10.71, 3.62, 6.08], "O54": [6.46, 2.26, 3.18], "O56": [2.62, 7.37, 8.51], "O57": [4.26, 1.97, 10.66], "O62": [10.01, 10.78, 4.11], "O66": [5.87, 7.42, 4.53], "O68": [1.73, 3.13, 1.34], "O69": [5.1, 4.97, 5.1], "O70": [2.49, 0.08, 6.72], "O72": [4.1, 4.08, 0.72], "Si78": [2.37, 1.01, 8.02], "Si79": [3.89, 8.47, 0.83], "Si87": [5.51, 6.36, 5.71], "Si89": [8.75, 7.52, 2.28], "Si92": [2.84, 6.48, 7.17], "Si93": [5.51, 10.96, 3.87], "Si95": [5.93, 8.12, 3.08], "Si97": [6.78, 0.65, 6.6], "Si98": [3.98, 0.4, 10.51], "Si100": [9.62, 3.34, 4.87], "Si101": [10.5, 4.94, 2.59], "Si102": [5.13, 3.1, -0.09], "Si106": [5.2, 1.68, 2.47], "Si107": [11.04, 0.34, 0.23]}}, {"charge": "−2", "unpaired_electrons": 7, "carriers": "on or beside the defect", "lowest_of_the_charges_tried_at_fermi_levels": "above 7.24 eV", "formation_energy_in_r2scan_ev": 12.23, "correction_included_in_hse06_ev": 1.31, "bonds_of_the_added_Eu": "O at 2.27, O at 2.29, O at 2.30, O at 2.33, O at 2.95 Å", "atoms_with_most_spin": [{"atom": "Eu108", "spin": 6.91}], "unpaired_electrons_tried_in_either_method": [7], "starts": {"HSE06": 1, "r²SCAN": 10}, "largest_force_ev_per_angstrom": 0.034, "relaxed_positions_of_atoms_that_moved_over_0.15_angstrom": {"O1": [11.32, 1.78, 0.87], "O2": [6.13, 11.52, 7.28], "O3": [9.04, 4.83, 7.65], "O4": [9.23, 1.74, 4.83], "O5": [2.71, 9.4, 10.06], "O7": [6.34, 9.73, 3.31], "O8": [4.92, 8.22, 9.35], "O9": [9.47, 8.33, 1.05], "O10": [10.83, 0.5, 6.42], "O13": [6.85, 2.2, 6.98], "O14": [11.39, 4.47, 8.66], "O16": [9.33, 6.0, 2.38], "O17": [9.95, 2.32, 8.25], "O18": [8.38, 4.32, 5.01], "O19": [4.28, 7.03, 6.61], "O20": [4.52, 8.08, 2.29], "O21": [3.47, 11.51, 11.39], "O29": [10.31, 3.58, 3.47], "O31": [9.69, 0.17, 11.19], "O32": [7.14, 7.5, 2.21], "O34": [6.37, 12.02, 4.78], "O36": [5.46, 1.83, 0.8], "O37": [2.99, 9.83, 0.78], "O38": [0.74, 5.63, 10.88], "O40": [4.0, 2.61, 2.84], "O41": [3.68, 9.6, 7.49], "O42": [4.77, 0.18, 2.96], "O43": [10.7, 10.78, 0.77], "O45": [3.02, 0.23, 9.23], "O47": [3.12, 2.41, 7.76], "O48": [2.92, 7.39, 0.14], "O49": [8.25, -0.07, 6.51], "O50": [5.36, 6.08, 10.81], "O52": [2.14, 9.32, 5.42], "O53": [10.7, 3.58, 6.12], "O54": [6.66, 2.12, 3.04], "O56": [2.6, 7.38, 8.51], "O57": [4.24, 1.98, 10.61], "O62": [10.03, 10.77, 4.11], "O63": [0.25, 2.98, 11.18], "O64": [4.72, 4.2, 9.02], "O66": [5.89, 7.52, 4.59], "O68": [1.77, 3.03, 1.43], "O69": [4.95, 5.1, 5.03], "O70": [2.48, 0.09, 6.69], "O71": [6.08, 3.63, 11.23], "O72": [4.06, 4.07, 0.69], "Si78": [2.36, 1.01, 8.0], "Si79": [3.9, 8.49, 0.85], "Si86": [3.48, 8.69, 8.82], "Si87": [5.49, 6.38, 5.7], "Si89": [8.76, 7.51, 2.3], "Si92": [2.87, 6.5, 7.17], "Si93": [5.53, 11.01, 3.87], "Si95": [5.95, 8.17, 3.12], "Si97": [6.79, 0.7, 6.62], "Si98": [3.98, 0.4, 10.49], "Si99": [0.32, 2.99, 0.74], "Si100": [9.59, 3.35, 4.9], "Si101": [10.51, 4.92, 2.64], "Si102": [5.09, 3.1, -0.12], "Si106": [5.31, 1.66, 2.44], "Si107": [11.03, 0.32, 0.25], "Eu108": [6.33, 3.3, 4.99]}}], "notes_on_the_results": {"warnings": ["HSE06 often shares a hole between two O in silica, as at five of our six sites of Al there, where spin resonance finds it on one."]}}